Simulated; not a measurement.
{"formula": "Rh4PdGa3", "space_group": "P4/mmm", "property": "plasma frequency and Fermi velocity", "method": {"name": "r²SCAN", "program": "The DFT code and BoltzTraP2 26.3.1", "known_error": "In our tests on 28 metals, its plasma frequencies missed the measured ones by 13% in the median and were mostly too high, most of all in the magnets Fe and FeSn, at 1.7 and 2.6 times the measured."}, "notes": ["BoltzTraP2 interpolated the bands from 1152 irreducible k-points. The sums over the Fermi surface are at 300 K, without spin–orbit coupling. The plasma frequency is Drude's, unscreened. All electrons are taken to have one mean free path λ, which isn't calculated. Correlations that make electrons heavier are left out.", "These are the figures of the magnetic order that is given, and can change much with that order."], "caution": "The crystal's structure or ground state is in some doubt; see the notes after the results.", "values": {"plasma_frequency_eV": 3.8, "rms_fermi_velocity_1e5_m_per_s": 3.51, "resistivity_times_mean_free_path_1e-16_ohm_m2": 14.5, "lowest_plasma_frequency_eV": 3.63, "highest_plasma_frequency_eV": 3.88, "resistivity_times_mean_free_path_along_best_axis_1e-16_ohm_m2": 13.6, "resistivity_times_mean_free_path_along_worst_axis_1e-16_ohm_m2": 16.7, "spin_polarisation_of_current_percent": 5}, "structure": {"cell": {"a": 4.231, "c": 6.182}, "sites": [["Rh", "4i", 0, 0.5, 0.2644], ["Pd", "1a", 0, 0, 0], ["Ga", "1b", 0, 0, 0.5], ["Ga", "1c", 0.5, 0.5, 0], ["Ga", "1d", 0.5, 0.5, 0.5]], "relaxed_in": "r²SCAN", "starting_structure": "a calculated one from the Alexandria database"}, "ground_state": {"method": "r²SCAN", "program": "dft", "energy_above_hull_meV_per_atom": 48, "magnetic_order": "ferromagnetic", "kind_of_order_is_decided_in_this_method": false}, "notes_on_the_results": {"notes": ["The plasma frequency is 3.88 eV in the ab plane and 3.63 along c, with a root mean square of 3.80.", "The resistivity times λ is 13.6 × 10⁻¹⁶ Ω m² in the ab plane and 16.7 along c, with a harmonic mean of 14.5.", "The mean plasma frequency is 2.75 eV for the majority spin and 2.62 eV for the minority spin, which add in squares. In these sums the two spins have 0.18 and 0.44 states per eV and atom, with root-mean-square velocities of 4.73 and 2.86 × 10⁵ m/s. With one relaxation time, the current's spin polarisation is 5%, in favour of the majority spin.", "The remaining notes are on the crystal's structure and ground state.", "The magnetic order is undecided, since the lowest states are too close to rank with confidence. DFT often gives a metal weak moments that the real one lacks, so this one's may not be real."]}, "run_times": {"this_property": ["r²SCAN single point with band energies, 8 runs (8 atoms, 810 k-points, spin-polarised): from 11 s (bands at 75 k-points) to 25 s (bands at 320 k-points) on 16 vCPUs (AMD EPYC), summing to 2.5 min.", "BoltzTraP2, band interpolation and Boltzmann transport, 4 runs (8 atoms, 14 bands): from 7 s (180 irreducible k-points) to 18 s (1,152 irreducible k-points) on 4 vCPUs (AMD EPYC), summing to 43 s.", "Together these used 42 vCPU-minutes."]}}